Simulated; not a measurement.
{"formula": "Mn(CO3)(SO4)", "space_group": "P2_1/m", "property": "electric field gradients and quadrupole couplings", "method": {"name": "r²SCAN+U+rVV10 (U = 1.7 eV on Mn)", "program": "dft", "known_error": "In our tests on 74 crystals, none a known magnet or with a U, 83 quadrupole couplings lay typically 10% from the measured ones, but small ones can be far off, and in four salts with nearly degenerate d orbitals Fe's Mössbauer splittings were mostly 1.6 to 3 times too large."}, "notes": ["The gradients are for atoms at rest. Vzz is the tensor's principal value of largest size. A coupling is the size of eQVzz/h, for the isotope's tabulated quadrupole moment Q (Stone, IAEA, INDC(NDS)-0833, 2021). A site's number counts its element's sites in the structure's order.", "The gradients are those of the magnetic state, whose order, uneven filling of the orbitals or slight distortion can give a site a gradient or an asymmetry that the structure's symmetry forbids. Where it makes a site's atoms differ, the largest is given. An NQR line leaves out the hyperfine field of that order, which would split it.", "The remaining notes are on the crystal's structure and ground state.", "In our tests on oxides, the gap in r²SCAN with a U missed measured ones by 0.5 eV on average, and was about as often too wide as too narrow.", "r²SCAN+U+rVV10 can choose the wrong magnetic order, or give one to a crystal that really has none."], "caution": "Some of these results are doubtful; see the notes after them.", "values": {"sites": {"Mn": {"Vzz_1e21_V_per_m2": 4.37, "asymmetry": 0.41, "Vzz_axis": "along b (towards a neighbouring O)", "isotope": "55Mn", "quadrupole_coupling_size_MHz": 34.9, "highest_NQR_line_MHz": 10.2}, "C": {"Vzz_1e21_V_per_m2": -2.26, "asymmetry": 0.96}, "S": {"Vzz_1e21_V_per_m2": 1.1, "asymmetry": 0.49, "isotope": "33S", "quadrupole_coupling_size_MHz": 1.84, "highest_NQR_line_MHz": 0.955}, "O1": {"Vzz_1e21_V_per_m2": -11.2, "asymmetry": 0.7, "isotope": "17O", "quadrupole_coupling_size_MHz": 6.91, "highest_NQR_line_MHz": 1.92}, "O2": {"Vzz_1e21_V_per_m2": -9.73, "asymmetry": 0.46, "isotope": "17O", "quadrupole_coupling_size_MHz": 6.03, "highest_NQR_line_MHz": 1.74}, "O3": {"Vzz_1e21_V_per_m2": 14.6, "asymmetry": 0.11, "isotope": "17O", "quadrupole_coupling_size_MHz": 9.02, "highest_NQR_line_MHz": 2.7}, "O4": {"Vzz_1e21_V_per_m2": -11.7, "asymmetry": 0.68, "isotope": "17O", "quadrupole_coupling_size_MHz": 7.21, "highest_NQR_line_MHz": 2.01}, "O5": {"Vzz_1e21_V_per_m2": 14.8, "asymmetry": 0.04, "isotope": "17O", "quadrupole_coupling_size_MHz": 9.14, "highest_NQR_line_MHz": 2.74}, "O6": {"Vzz_1e21_V_per_m2": 15.2, "asymmetry": 0.32, "isotope": "17O", "quadrupole_coupling_size_MHz": 9.39, "highest_NQR_line_MHz": 2.76}}}, "structure": {"cell": {"a": 4.977, "b": 6.097, "c": 7.828, "beta": 96.38}, "sites": [["Mn", "2e", 0.208, 0.25, 0.3081], ["C", "2e", 0.2884, 0.25, 0.0219], ["S", "2e", 0.7355, 0.25, 0.5846], ["O", "2e", 0.0473, 0.25, 0.0807], ["O", "2e", 0.335, 0.25, 0.8749], ["O", "2e", 0.4418, 0.25, 0.5285], ["O", "2e", 0.4726, 0.25, 0.1601], ["O", "2e", 0.8805, 0.25, 0.4322], ["O", "4f", 0.1902, 0.5611, 0.3022]], "relaxed_in": "r²SCAN+U+rVV10 (U = 1.7 eV on Mn)", "starting_structure": "a calculated one from the Alexandria database"}, "ground_state": {"method": "r²SCAN+U+rVV10", "program": "dft", "energy_above_hull_meV_per_atom": 111, "magnetic_order": "antiferromagnetic"}, "notes_on_the_results": {"notes": ["By Löwdin's projections, Mn's d orbitals hold 4.93 electrons, and dxy + dx²−y² − (dxz + dyz)/2 − dz² is +0.20, with z along the axis of Vzz. These counts move charge from anions to cations, so they compare only between sites with like neighbours, and to about 0.03 electron. A positive imbalance makes Vzz more positive, but uneven p orbitals, which aren't counted, often outweigh it.", "Where the asymmetry is near 1, Vzz's sign and axis say little.", "The remaining notes are on the crystal's structure and ground state.", "In rougher runs, whose k-points may differ, another magnetic order lies only 1.4 meV per Mn above the one that is given, and has a gap in r²SCAN+U+rVV10 that is about 0.4 eV wider."]}, "run_times": {"this_property": ["r²SCAN+U+rVV10 single point with electric field gradients (20 atoms, 180 k-points, spin-polarised): 37 s on 16 vCPUs (AMD EPYC).", "r²SCAN+U+rVV10 single point (20 atoms, 180 k-points, spin-polarised): 67 s on 16 vCPUs (AMD EPYC).", "Together these used 28 vCPU-minutes."]}}